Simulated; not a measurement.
{"formula": "CaHfO3", "space_group": "R-3", "property": "orbital make-up of the electronic states", "method": {"name": "r²SCAN, with Löwdin's projections of the states", "program": "our DFT code", "known_error": "In our tests on 61 crystals, our DFT code and VASP agreed within 0.05 eV on a centre and 1 point on a share nine times in ten, but another choice of orbitals often changes a share by 10 to 60% of itself, and typically moves a centre by 0.1 eV, or by 0.3 for an early metal's d and 0.7 for a metal's p."}, "notes": ["Our DFT code projects the states on free atoms' orbitals, made orthogonal by Löwdin's method, and our own script averages over energy, so counts and shares are approximate.", "A shell's centre is the mean energy of the middle 80% of its filled states, over all its element's atoms, and its marks are the means around their 10% and 90% points. Its count includes its share of the bonds, so a formally empty shell has one too.", "What a shell has below the lowest energy that is counted, as in the 2s bands of N, O and F, is left out, so its count can be short.", "Energies are from the valence-band top, and states are counted down to −12 eV. A shell may have gaps between its marks, so its centre is a mean and needn't be a level. Weight in a distant band can pull a mark far out, and the centre too.", "The shares of the highest filled and the lowest empty state are means over any states that are degenerate with them. Those within 0.3 eV can differ, since a flatter band nearby can outweigh that state.", "The rest of the states lies in shells that aren't named, such as most elements' outer s, or in no orbital, as between the atoms. At the lowest empty state it is so large that the named shells are a poor description. Most metals' empty p shells aren't projected on, so their neighbours' counts and shares take in part of that weight.", "The empty d shell of Ca is projected on for the shares, and not for the counts.", "The d shell of Ca is wide enough to take in part of the neighbours' states, so its weight in the filled states can be too high.", "These states are calculated without spin–orbit coupling, which would split Hf 5d.", "The remaining notes are on the crystal's structure and ground state.", "The gap in r²SCAN is typically 20 to 30% too narrow, by our tests."], "caution": "The crystal's structure or ground state is in some doubt; see the notes after the results.", "structure": {"cell": {"a": 5.541, "c": 15.222}, "sites": [["Ca", "6c", 0, 0, 0.1382], ["Hf", "6c", 0, 0, 0.3495], ["O", "18f", 0.0204, 0.3912, 0.9235]], "relaxed_in": "r²SCAN", "starting_structure": "a calculated one from the Open Quantum Materials Database"}, "values": {"filled_shells": {"Hf 5d": {"electrons_per_atom": 1.7, "centre_eV": -2.47, "lower_mark_eV": -3.3, "upper_mark_eV": -1.1}, "O 2p": {"electrons_per_atom": 5.1, "centre_eV": -1.46, "lower_mark_eV": -3.0, "upper_mark_eV": -0.2}}, "shares_within_0.3_eV_of_the_valence_band_top_percent": {"O 2p": 95, "Ca 3d": 2, "Hf 5d": 1, "the rest": 3}, "shares_within_0.3_eV_of_the_conduction_band_bottom_percent": {"Hf 5d": 59, "Ca 3d": 23, "O 2p": 10, "the rest": 8}, "shares_of_the_highest_filled_state_percent": {"O 2p": 96, "Ca 3d": 1, "the rest": 3}, "shares_of_the_lowest_empty_state_percent": {"Ca 3d": 11, "Hf 5d": 10, "O 2p": 1, "the rest": 78}}, "ground_state": {"method": "r²SCAN", "program": "our DFT code", "energy_above_hull_meV_per_atom": 31, "magnetic_order": "none"}, "notes_on_the_results": {"notes": ["The remaining notes are on the crystal's structure and ground state.", "The crystal lies 31 meV per atom above another structure of this formula, one from the Materials Project in space group Pnma."]}, "run_times": {"this_property": ["Our DFT code, r²SCAN single point with density of states, 2 runs (10 atoms, 6×6×6 k-mesh, 12×12×12 k-mesh for the density of states): 14 s each on 16 vCPUs (AMD EPYC).", "Of these, the runs added for the analysis of the shells (methods run: r²SCAN) used 3.7 vCPU-minutes.", "Of these, the runs added for the analysis of the band edges (methods run: r²SCAN) used 3.7 vCPU-minutes.", "A calculation may also rest on runs that weren't added for it."]}}